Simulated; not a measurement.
{"formula": "SnSe", "space_group": "Pnma", "property": "an insulator's optical gap, which is its quasiparticle gap less the exciton's binding", "method": {"name": "G₀W₀ with the Wannier–Mott model, starting from the crystal as relaxed in r²SCAN+rVV10", "program": "dft", "as_run": ["Optical gap by G₀W₀, with the Wannier–Mott model in place of the Bethe–Salpeter equation, in the DFT code, from r²SCAN's states on its structure from r²SCAN+rVV10. Spin–orbit coupling, phonons and the ions' screening are left out."], "by_quantity": ["optical gap: G₀W₀ and the Wannier–Mott model, for the lowest exciton, which may be dark or indirect; estimated for the indirect exciton, with the direct one at 1.51 eV, and with the binding by the Wannier–Mott model"], "in_general": "The lowest singlet exciton's binding energy is taken off G₀W₀'s gap from r²SCAN, which copper can make 1 eV too low. Spin–orbit coupling, phonons and the ions' screening are left out. The result missed 45 measured optical gaps above 3 eV by 0.4 eV on average, against HSE06's 0.8. It was 0.3 eV too high in d⁰ and f⁰ oxides under 5 eV, probably partly because our basis is incomplete, and averaged 0.3 too low above 5 eV. The DFT code calculates the quasiparticle levels and solves the equation. Our own scripts extrapolate both in k-points and basis, subtract the binding from the gap, and use the Wannier–Mott formula for an exciton that is too wide.", "caveats": ["No parameter was fitted to measurement, but r²SCAN is G₀W₀'s usual start here because it came nearest to measured gaps in tests, which may have included this crystal."]}, "notes": ["Optical gap by G₀W₀, with the Wannier–Mott model in place of the Bethe–Salpeter equation, in the DFT code, from r²SCAN's states on its structure from r²SCAN+rVV10. Spin–orbit coupling, phonons and the ions' screening are left out."], "structure": {"cell": {"a": 11.528, "b": 4.121, "c": 4.576}, "sites": [["Sn", "4c", 0.1179, 0.25, 0.1161], ["Se", "4c", 0.3536, 0.25, 0.0145]], "relaxed_in": "r²SCAN+rVV10", "starting_structure": "a calculated one from the Materials Project"}, "values": {"optical_gap_by_G₀W₀_and_the_Wannier–Mott_model_in_eV": "1.27 (estimated for the indirect exciton, with the direct one at 1.51 eV, and with the binding by the Wannier–Mott model)", "energy_of_the_lowest_direct_exciton_by_G₀W₀_and_the_Wannier–Mott_model_in_eV": 1.51, "excess_of_the_least_direct_gap_over_the_band_gap_by_G₀W₀_before_the_exciton_in_eV": 0.24, "binding_energy_of_the_exciton_that_the_optical_gap_counts_in_eV": "0.01 (by the Wannier–Mott model)", "band_gap_by_G₀W₀_before_the_exciton_in_eV": 1.28, "is_found_to_have_a_dark_or_weak_lowest_exciton_with_no_bright_line_within_0.4_eV_(counted_as_no_if_its_brightness_isn't_calculated)": false}, "notes_on_the_results": {"notes": ["Band gap by G₀W₀: 1.28 eV, indirect, from a point near k = (0, 0, 0.44) to a point near k = (0, 0.32, 0). The least direct gap is 1.52 eV, at a point near k = (0, 0.32, 0). Here k is in the reciprocal axes of the conventional cell.", "The bands' curvature at r²SCAN's least direct gap suggests an exciton with a radius of 72 Å, too wide for the equation's k-meshes, so the equation wasn't tried. The Wannier–Mott model stands in, with r²SCAN's masses and an electronic permittivity of 15.09 by perturbation theory. It gives a binding energy of 0.01 eV. The exciton's brightness isn't calculated.", "Optical gap: 1.27 eV, with a numerical error of about 0.07 eV. That is an estimate of the indirect exciton's energy. Only the direct exciton is calculated, which lies at 1.51 eV, and the indirect one is taken to be bound as strongly. Light makes an indirect exciton only with a phonon, so absorption begins weakly.", "Spin–orbit coupling narrows r²SCAN's gap by 0.04 eV, which isn't included."], "on_the_method": {"caveats": ["The bands' curvature at r²SCAN's least direct gap suggests an exciton with a radius of 72 Å, too wide for the equation's k-meshes, so the equation wasn't tried. The Wannier–Mott model stands in, with r²SCAN's masses and an electronic permittivity of 15.09 by perturbation theory. It gives a binding energy of 0.01 eV.", "Optical gap: 1.27 eV, with a numerical error of about 0.07 eV. That is an estimate of the indirect exciton's energy."], "uncertainty_of_the_calculation": {"optical gap": "0.07 eV"}}}, "run_times": {"this_calculation": ["G₀W₀@r²SCAN quasiparticle energies with their ground state, 4 runs (8 atoms): from 2.0 min (4 k-points, 554 bands, 100 eV screening cutoff) to 14 min (30 k-points, 554 bands, 100 eV screening cutoff) on 4 vCPUs (Intel Xeon), summing to 30 min.", "G₀W₀@r²SCAN quasiparticle energies with their ground state, 2 runs (8 atoms): 13 min (64 k-points, 554 bands, 100 eV screening cutoff) and 13 min (4 k-points, 2,146 bands, 260 eV screening cutoff) on 16 vCPUs.", "r²SCAN+rVV10 single point with band energies (8 atoms, 48 k-points, bands at 27 k-points): 12 s on 4 vCPUs (Intel Xeon).", "r²SCAN single point, 2 runs (8 atoms): 15 s (48 k-points) and 17 s (192 k-points) on 4 vCPUs (Intel Xeon).", "r²SCAN single point with band energies, 6 runs (8 atoms): from 12 s (48 k-points, bands at 3 k-points) to 36 s (192 k-points, bands at 53 k-points) on 4 vCPUs (Intel Xeon), summing to 2.1 min.", "r²SCAN DFPT permittivity and Born charges with their ground state (8 atoms, 210 k-points, 1,008-point k-mesh for the field's response in a reduced basis, 2,880-point k-mesh for the sum of the electric susceptibility): 3.9 min on 16 vCPUs (Intel Xeon).", "r²SCAN+SOC single point with band energies (8 atoms, 48 k-points, with a search for the band edges over many further k-points): 4.5 min on 16 vCPUs (Intel Xeon).", "Together these used 11 vCPU-hours."]}}